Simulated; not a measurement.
{"formula": "FeS2", "space_group": "Pnnm", "property": "lattice thermal conductivity", "of": {"temperature_K": 600}, "method": {"name": "the phonons' Boltzmann equation with three-phonon, four-phonon and isotope scattering, and wave-like tunnelling between branches, on forces from r²SCAN", "program": "The DFT code, phono3py 4.13 and FourPhonon 1.3, with our own scripts for the force constants", "known_error": "In our test of r²SCAN near 300 K on 44 crystals that are bonded in three dimensions, it lay typically 13% above single crystals' measured values and 50% above polycrystals', and one in ten was off by a factor of 2."}, "notes": ["The conductivity is a mean over directions, for the perfect lattice as it is at 0 K, whether or not that survives to this temperature.", "The force constants were fitted to the forces in 156 randomly displaced supercells, with Born charges found by perturbation theory with r²SCAN.", "The strongest bonds set the cubic forces' share, which says little of a loosely held atom.", "The carriers' medians are weighted by the heat that each mode carries, and that of the free path needn't be the product of the other two. These medians follow whichever modes still carry the heat, so more scattering can raise them.", "Branches are counted from the lowest at each wavevector.", "The phonons' mesh has 1,755 wavevectors, and a listed mode's share of the heat is that of all its equivalent wavevectors together. The modes nearest Γ also stand for the longer waves that the mesh misses, so their shares, and those of the lowest frequencies, depend on the mesh.", "Tunnelling between branches is in the conductivity, and is left out of the shares of the heat and of the medians.", "The grains' walls are taken to scatter every phonon. The values by axis within one grain have the bulk crystal's tunnelling.", "Wavevectors q are in the reciprocal axes of the conventional cell.", "The remaining notes are on the crystal's structure and ground state.", "The gap in r²SCAN is typically 20 to 30% too narrow, by our tests."], "structure": {"cell": {"a": 4.431, "b": 5.401, "c": 3.379}, "sites": [["Fe", "2a", 0, 0, 0], ["S", "4g", 0.201, 0.3778, 0]], "relaxed_in": "r²SCAN", "starting_structure": "a measured one from the Crystallography Open Database"}, "values": {"conductivity_W_per_m_K": 27, "conductivity_by_axis_W_per_m_K": {"a": 22, "b": 24, "c": 34}, "isotopically_pure_conductivity_W_per_m_K": 28, "conductivity_in_100_nm_grains_W_per_m_K": 20, "conductivity_by_axis_within_one_100_nm_grain_W_per_m_K": {"a": 17, "b": 18, "c": 26}, "frequency_below_which_heat_is_carried_in_100_nm_grains_cm-1": {"50%": 202, "90%": 308}, "percent_of_heat_by_the_lowest_three_branches_in_100_nm_grains": 65, "lattice_thermal_diffusivity_mm2_per_s": 9.1, "isochoric_heat_capacity_MJ_per_m3_K": 2.92, "heat_carriers": {"median_free_path_nm": 25, "median_speed_km_per_s": 4.0, "median_lifetime_ps": 6.4, "percent_of_heat_capacity_that_carries_half_the_heat": 6.9}, "frequency_below_which_heat_is_carried_cm-1": {"50%": 191, "90%": 297}, "percent_of_heat_by_frequency_cm-1": {"0 to 50": 4, "50 to 100": 12, "100 to 150": 16, "150 to 200": 23, "200 to 250": 23, "250 to 300": 13, "300 to 350": 6, "over 350": 4}, "percent_of_heat_by_branch": {"1": 26, "2": 20, "3": 23, "4": 10, "5": 6, "6": 3, "7 to 18": 11}, "modes_that_carry_the_most_heat": [{"branch": 3, "at": "q = (0, 1/9, 1/15)", "equivalent_wavevectors": 4, "frequency_cm-1": 76, "speed_km_per_s": 8.0, "lifetime_ps": 18, "percent_of_heat": 0.8}, {"branch": 3, "at": "q = (0, 0, 1/15)", "equivalent_wavevectors": 2, "frequency_cm-1": 52, "speed_km_per_s": 7.8, "lifetime_ps": 30, "percent_of_heat": 0.8}, {"branch": 3, "at": "q = (1/13, 0, 0)", "equivalent_wavevectors": 2, "frequency_cm-1": 47, "speed_km_per_s": 8.0, "lifetime_ps": 31, "percent_of_heat": 0.7}, {"branch": 3, "at": "q = (1/13, 1/9, 1/15)", "equivalent_wavevectors": 8, "frequency_cm-1": 90, "speed_km_per_s": 7.8, "lifetime_ps": 9.0, "percent_of_heat": 0.7}, {"branch": 1, "at": "q = (1/13, 0, 1/15)", "equivalent_wavevectors": 4, "frequency_cm-1": 40, "speed_km_per_s": 4.6, "lifetime_ps": 43, "percent_of_heat": 0.6}, {"branch": 3, "at": "q = (1/13, 1/9, 0)", "equivalent_wavevectors": 4, "frequency_cm-1": 76, "speed_km_per_s": 8.3, "lifetime_ps": 12, "percent_of_heat": 0.6}, {"branch": 1, "at": "q = (1/13, 1/9, 1/15)", "equivalent_wavevectors": 8, "frequency_cm-1": 53, "speed_km_per_s": 4.8, "lifetime_ps": 20, "percent_of_heat": 0.6}, {"branch": 1, "at": "q = (0, 0, 1/15)", "equivalent_wavevectors": 2, "frequency_cm-1": 30, "speed_km_per_s": 4.7, "lifetime_ps": 54, "percent_of_heat": 0.5}], "heat_capacity_weighted_anharmonic_linewidth_percent_of_frequency": 0.43, "cubic_forces_at_classical_thermal_displacements_percent_of_harmonic": 14, "four_phonon_percent_of_heat_carrying_phonons_scattering": 14, "tunnelling_percent_of_conductivity": 1}, "ground_state": {"method": "r²SCAN", "program": "dft", "energy_above_hull_meV_per_atom": 0, "magnetic_order": "none"}, "notes_on_the_results": {"notes": ["The conductivity would be 25% higher without four-phonon scattering, and 2% lower in the relaxation-time approximation.", "Our own correction for the longest sound waves, which phono3py's mesh samples poorly, gives 4% of the conductivity.", "By the fitted force constants, the lowest optical mode at Γ is 212 cm⁻¹, moving the atoms mostly along c, with 77% of its kinetic energy on Fe and 23% on S; and the lowest mode of the waves that double the cell, at q = (0, 1/2, 0), is 137 cm⁻¹, moving the atoms mostly along c, with 54% of its kinetic energy on Fe and 46% on S.", "A separate calculation of its harmonic spectrum, by frozen waves, found no imaginary mode at its own wavevectors."]}, "run_times": {"this_property": ["Drawing of randomly displaced supercells: 2 s on 4 vCPUs (AMD EPYC).", "r²SCAN single point, 158 runs: from 7 s (18 atoms, 18 k-points) to 81 s (30 atoms, 16 k-points) on 4 vCPUs (Intel Xeon), summing to 80 min.", "r²SCAN single point, 2 runs (30 atoms, 60 k-points): 51 to 54 s each on 16 vCPUs (Intel Xeon).", "r²SCAN DFPT permittivity and Born charges with their ground state (6 atoms, 200 k-points, further k-points of its own for the field's response): 24 s on 4 vCPUs (Intel Xeon).", "phono3py and FourPhonon, phonon Boltzmann transport with three-phonon scattering and randomly sampled four-phonon processes, after a fit of force constants to given forces (6 atoms, 1,755 three-phonon q-points): 4.0 min on 16 vCPUs (AMD EPYC).", "Together these used 6.9 vCPU-hours."]}}